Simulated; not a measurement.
{"title": "On InF₃(01-12), NbCl₅ hands one Cl to one In atom, and leaves with one of the surface's halogen atoms", "sort": "barrier of a ligand exchange", "process": "A model of a step in thermal atomic layer etching. Materials and reagents are varied systematically, so this pair needn't be a known or workable etch.", "equation": "F* + NbCl₅ → Cl* + NbFCl₄", "notation": "A star marks what is bound to the surface. Each gas is the one written molecule, though some would condense or form dimers, as those of Al and Ga do strongly.", "surface": "InF₃(01-12). The reacting atom is one of the top In atoms, chosen for its low coordination. It starts with 6 F as neighbours, of which no F is terminal. Only paths that hand the ligand to that atom were searched.", "series": [{"series": "On fluorides and fluorinated surfaces, NbCl₅ hands one Cl to a metal atom, and leaves with one of the surface's halogen atoms", "what_changes": "the surface", "here": "InF₃(01-12)"}, {"series": "On InF₃(01-12), a reagent hands one Cl to one In atom, and leaves with one of the surface's halogen atoms", "what_changes": "the reagent", "here": "NbCl₅"}], "method": {"slab": "The slab was cut from the crystal, at r²SCAN+rVV10's lattice, as a stoichiometric and nonpolar one whose ending the learned potential PET-MAD chose. Both its sides were relaxed in r²SCAN+rVV10 before its lowest atoms were held. As it relaxed, the face rebuilt itself, so that its top octahedra share edges in pairs, and none has a terminal F. For this record DFT relaxed all but the 24 held atoms of the slab's 96 (In₂₄F₇₂), in a periodic cell of 11.46 by 11.74 Å at 61° (1.17 nm²) that is 27.5 Å high.", "dft": "Plane-wave PAW DFT, with a cutoff of 570 eV (around which the plane waves fade out), the Γ point alone, Gaussian smearing of 0.02 eV and a dipole correction. Each gas is one molecule in a box, at the same cutoff. Structures were converged on r²SCAN+rVV10's own forces, to 0.03 eV/Å unless a doubt says otherwise, by our optimiser, in which a learned potential only chooses the next point. Each energy is then a single point with a search for lower electronic states, magnetic ones included. The values in HSE06-D3(BJ), rev-vdW-DF2, RPBE and ωB97M-V are such single points on r²SCAN+rVV10's structures, and not those methods' own minima or saddles. RPBE has no dispersion term, so can put a state that dispersion binds, as it does a large adsorbed molecule, far too high.", "search": "Paths were searched with the potential PET-MAD (PET-MAD-S 1.6, learned from r²SCAN without spin), with D3(BJ) added. From 80 choices of reacting atoms it relaxed 314 poses with the bonds half made, tried to climb from 52 of them to saddles, and drove the bonds from 30 other starts, and found 34 paths, repeats included. The choices were of these sorts: Nb goes to a bridging F of the same In atom; Nb goes to a bridging F that isn't bonded to that In atom. 5 of the lowest paths were then tried in the DFT run that was kept. A path, or another reaction altogether, may exist. Where a path's products lie above its saddle, it was ranked mostly by their energy in the potential.", "zero_point_terms": "They are harmonic, from the vibrations of 18 atoms at and around the reacting bonds, with all the others held.", "warnings": "The optimiser's points go through the program's interface for dynamics, which can warn of a trajectory's energy whenever the search jumps to an unrelated structure. A real change of electronic state at a given structure shows against its single point, and is then listed as a doubt."}, "known_errors": ["This sort missed our check against the temperatures at which chlorosilanes begin to exchange Cl for F on fluoride powders, which tests only an order. Over 14 cases, the path's highest point over the free reagent in r²SCAN+rVV10 put 16 of 22 like pairs (73%) in the measured order, where the mark was 75% and chance gives 50%. No other reagent or sort of surface was tested. Si(CH₃)₄, which doesn't react, lay above SiCl₄ on 5 of the 5 fluorides that have both values, where the mark was 5 of 6. No single step's measured barrier was found.", "A search with twice the effort and another seed led DFT to a highest saddle or a product over 0.1 eV lower in 8 of 28 repeated cases (by up to 1.19 eV), and to another sort of outcome in 3. On bare oxides alone, it found a lower one in 4 of 7. A finer k-mesh changed 14 cases' energies by 0.003 eV on average (0.4% of their mean size), and by at most 0.01.", "Molecules and crystals passed our check of the changes between like cases, against measured or tabulated enthalpies, which include the vibrations that these energies lack. r²SCAN+rVV10's mean errors, with their shares of the enthalpies' mean size, were 0.17 eV (5%) for 19 sublimations of halides, 0.10 eV (9%) for 13 gaseous dimers and adducts, 0.31 eV (33%) for 9 gas reactions that each exchange two to four F for Cl (half of it from InF₃ alone) and 0.33 eV (35%) for 4 reactions that form gaseous acetylacetonates. In the first two groups its values mostly lie above the enthalpies. On r²SCAN+rVV10's structures the four shares were 4, 8, 50 and 52% in HSE06-D3(BJ); 11, 10, 39 and 46% in rev-vdW-DF2; 43, 42, 41 and 53% in RPBE; 4, 5, 35 and 24% in ωB97M-V.", "Energies are electronic ones, extrapolated to no smearing, with no zero-point, thermal or entropy terms and no spin–orbit coupling. They hold for this slab and coverage, and the slab's size wasn't varied for this case.", "No deeper bound state was searched for in this case."], "reacting_bonds": {"where_the_product's_search_began": "Nb goes to a bridging F of the same In atom", "bonds_to_form": ["Cl102–In22", "Nb97–F91"], "bonds_to_break": ["Nb97–Cl102"], "bonds_free_to_break_or_stay": ["F91–In22", "F91–In24"]}, "outcome": "No path for this step was found, so the barrier is unknown. The search ended thus: “The search hadn't ended after 540 DFT calculations.” The product is the lowest that a separate search with the potential found, relaxed by DFT.", "values": [{"quantity": "barrier", "definition": "No path was found.", "eV": null}, {"quantity": "adsorption energy", "definition": "The energy of the adsorbed complex less that of the reactants apart. It's negative where the gas binds. That state is a chemically bound adduct, with Nb97–F89 formed. Only places near the reacting sites were searched.", "eV": {"r²SCAN+rVV10": -1.63, "HSE06-D3(BJ)": -1.67, "rev-vdW-DF2": -1.39, "RPBE": -0.47, "ωB97M-V": -1.65}, "agreement": "The slab's 4 methods with dispersion agree on the sign, and span 0.28 eV, or 17% of r²SCAN+rVV10's value. RPBE, without dispersion, has the same sign as r²SCAN+rVV10.", "zero_point_term_to_add_eV": {"r²SCAN+rVV10": 0.02}}, {"quantity": "reaction energy", "definition": "The energy of the products apart less that of the reactants apart. It's negative where the step releases energy.", "eV": {"r²SCAN+rVV10": -0.56, "HSE06-D3(BJ)": -0.58, "rev-vdW-DF2": -0.57, "RPBE": -0.48, "ωB97M-V": -0.61}, "agreement": "The slab's 4 methods with dispersion agree on the sign, and span 0.05 eV, or 9% of r²SCAN+rVV10's value. RPBE, without dispersion, has the same sign as r²SCAN+rVV10.", "zero_point_term_to_add_eV": {"r²SCAN+rVV10": 0.0}}], "notes": ["DFT also converged a saddle of a proposed path, at -1.16 eV from the reactants apart, which isn't on the path that is given."], "states": {"about": "All of these are r²SCAN+rVV10's, unless a key names another method. An atom's number is its place in the cell, and a bonded neighbour is any atom within about 1.3 times the sum of the covalent radii, which at a saddle can be a mere contact. Energies count from the surface before the step, with any arriving gas far away. A slab's gap and edges are those of the whole thin slab at its k-points, surface states and underside included, so they aren't the material's own. Where a molecule has no bound empty level, its LUMO is a state of its box. The dipole is the whole cell's, and is positive where its positive end is on top.", "in_order": [{"state": "the surface before the step", "is": "a minimum", "lengths_Å": {"F91–In22": 2.13, "F91–In24": 2.12}, "bonded_neighbours_Å": {"In22": "F41 2.08, F42 2.08, F74 2.09, F86 2.09, F88 2.10, F91 2.13", "In24": "F70 2.06, F61 2.08, F86 2.10, F84 2.10, F77 2.10, F91 2.12", "F91": "In24 2.12, In22 2.13"}, "bader_charges_e": {"In22": 2.23, "In24": 2.23, "F91": -0.73}, "gap_eV": {"r²SCAN+rVV10": 4.74, "HSE06-D3(BJ)": 6.19}, "band_edges_from_the_vacuum_eV": {"r²SCAN+rVV10": {"highest_filled": -9.61, "lowest_empty": -4.86}, "HSE06-D3(BJ)": {"highest_filled": -10.72, "lowest_empty": -4.54}}, "dipole_e_Å": -0.01}, {"state": "the arriving gas", "is": "a molecule of NbCl₅", "lengths_Å": {"Nb97–Cl102": 2.27}, "bonded_neighbours_Å": {"Nb97": "Cl101 2.27, Cl100 2.27, Cl102 2.27, Cl99 2.32, Cl98 2.32", "Cl102": "Nb97 2.27"}, "bader_charges_e": {"Nb97": 2.41, "Cl102": -0.47}, "homo_lumo_gap_eV": {"r²SCAN+rVV10": 3.18, "HSE06-D3(BJ)": 4.05}}, {"state": "the adsorbed complex", "is": "a minimum off the path, the lowest that was found with the gas whole, which may lie at another site", "energy_eV": -1.63, "lengths_Å": {"Nb97–Cl102": 2.26, "Nb97–F89": 2.02, "Cl100–In17": 2.48}, "bonded_neighbours_Å": {"In17": "F68 2.04, F71 2.06, F69 2.07, F70 2.12, F73 2.12, Cl100 2.48", "F89": "Nb97 2.02, In21 2.12", "Nb97": "F89 2.02, Cl102 2.26, Cl101 2.27, Cl98 2.32, Cl99 2.32, Cl100 2.62", "Cl100": "In17 2.48, Nb97 2.62", "Cl102": "Nb97 2.26"}, "bader_charges_e": {"In17": 2.17, "F89": -0.73, "Nb97": 2.54, "Cl100": -0.6, "Cl102": -0.44, "sum over the atoms from the gas": 0.07}, "gap_eV": {"r²SCAN+rVV10": 3.12, "HSE06-D3(BJ)": 3.99}, "dipole_e_Å": -0.1, "other_bonds_since_the_reactants": "In17–Cl100 and F89–Nb97 formed, and In17–F89 parted"}, {"state": "the surface after the step", "is": "a minimum", "lengths_Å": {"Cl102–In22": 2.55}, "bonded_neighbours_Å": {"In22": "F41 2.07, F42 2.08, F86 2.08, F74 2.10, F88 2.10, Cl102 2.55", "In24": "F70 2.05, F61 2.08, F86 2.09, F84 2.10, F77 2.11, Cl102 2.53", "Cl102": "In24 2.53, In22 2.55"}, "bader_charges_e": {"In22": 2.16, "In24": 2.16, "Cl102": -0.57}, "gap_eV": {"r²SCAN+rVV10": 3.77, "HSE06-D3(BJ)": 4.82}, "band_edges_from_the_vacuum_eV": {"r²SCAN+rVV10": {"highest_filled": -8.61, "lowest_empty": -4.83}, "HSE06-D3(BJ)": {"highest_filled": -9.32, "lowest_empty": -4.51}}, "dipole_e_Å": 0.0, "other_bonds_since_the_reactants": "In24–Cl102 formed"}, {"state": "the leaving gas", "is": "a molecule of NbCl₄F", "lengths_Å": {"Nb97–F91": 1.87}, "bonded_neighbours_Å": {"F91": "Nb97 1.87", "Nb97": "F91 1.87, Cl98 2.27, Cl99 2.27, Cl101 2.27, Cl100 2.32"}, "bader_charges_e": {"F91": -0.61, "Nb97": 2.54}, "homo_lumo_gap_eV": {"r²SCAN+rVV10": 3.64, "HSE06-D3(BJ)": 4.54}}]}, "structures": {"about": "Positions in Å of the reacting groups and the atoms that hold them, with the vacuum along +z. The minima and saddles are r²SCAN+rVV10's. The slab is periodic in its plane, so two bonded atoms may be printed a cell apart.", "the surface before the step": "In22 2.01 -0.08 14.93; In24 4.35 -2.51 14.89; F41 0.46 1.10 15.65; F42 1.37 0.62 13.08; F61 4.43 -3.37 13.00; F70 5.62 -4.02 15.48; F74 3.32 1.38 15.64; F77 2.75 -3.75 15.47; F84 6.18 -1.48 14.90; F86 3.42 -1.03 13.72; F88 0.45 -1.48 14.90; F91 3.22 -1.28 16.20", "the surface after the step": "In22 1.95 -0.06 14.99; In24 4.41 -2.54 14.92; F41 0.36 1.08 15.67; F42 1.38 0.61 13.11; F61 4.45 -3.34 13.01; F70 5.63 -4.08 15.48; F74 3.22 1.51 15.57; F77 2.73 -3.73 15.41; F84 6.26 -1.55 14.83; F86 3.41 -1.03 13.87; F88 0.43 -1.49 14.89; Cl102 3.32 -1.23 16.80"}, "run_times": ["search for a molecule's low forms with the learned potential OrbMol-v2, 2 runs (6 atoms): 14 to 24 s each on 8 vCPUs (AMD EPYC, Intel Xeon).", "search for the step's paths with the learned potential PET-MAD and D3(BJ), 2 runs (102 atoms): 2,501 to 5,974 s each on 16 vCPUs (AMD EPYC, Intel Xeon).", "r²SCAN+rVV10 relaxation, with the learned potential PET-MAD choosing the steps, 12 runs (96 to 102 atoms): 25 to 176 s each on 16 vCPUs (AMD EPYC, Intel Xeon).", "r²SCAN+rVV10 single point, with a search for lower electronic states, 12 runs (96 to 102 atoms): 42 to 228 s each on 16 vCPUs (AMD EPYC, AMD EPYC 9755, Intel Xeon, Intel Xeon 6975P-C).", "r²SCAN+rVV10 relaxation of a molecule in the DFT code, with the learned potential PET-MAD choosing the steps, 3 runs (6 atoms): 43 to 76 s each on 8 vCPUs (AMD EPYC, Intel Xeon).", "r²SCAN+rVV10 single point of a molecule in the DFT code, with a search for lower electronic states, 6 runs (6 atoms): 46 to 125 s each on 8 vCPUs (AMD EPYC, Intel Xeon).", "r²SCAN+rVV10 search for saddles and their ends in the DFT code, with the learned potential PET-MAD choosing the steps, 2 runs (102 atoms): 5,648 to 11,967 s each on 16 vCPUs (AMD EPYC, Intel Xeon).", "search for the lowest product with the learned potential PET-MAD and D3(BJ) (102 atoms): 258 s on 16 vCPUs (AMD EPYC).", "rev-vdW-DF2 single point of a molecule in the DFT code, with a search for lower electronic states, 4 runs (6 atoms): 18 to 49 s each on 8 vCPUs (AMD EPYC, Intel Xeon).", "RPBE single point of a molecule in the DFT code, with a search for lower electronic states, 4 runs (6 atoms): 19 to 26 s each on 8 vCPUs (AMD EPYC, Intel Xeon).", "HSE06-D3(BJ) single point of a molecule in the DFT code, with a search for lower electronic states, 2 runs (6 atoms): 21 to 22 s each on 8 vCPUs (AMD EPYC).", "ωB97M-V single point of a molecule in the DFT code, with a search for lower electronic states, 2 runs (6 atoms): 48 to 125 s each on 8 vCPUs (AMD EPYC, Intel Xeon).", "rev-vdW-DF2 single point, with a search for lower electronic states, 6 runs (96 to 102 atoms): 25 to 65 s each on 16 vCPUs (AMD EPYC, AMD EPYC 9755, Intel Xeon).", "RPBE single point, with a search for lower electronic states, 6 runs (96 to 102 atoms): 19 to 103 s each on 16 vCPUs (AMD EPYC, AMD EPYC 9755, Intel Xeon).", "HSE06-D3(BJ) single point, with a search for lower electronic states, 3 runs (96 atoms): 14 to 15 s each on one H200.", "ωB97M-V single point, with a search for lower electronic states, 2 runs (96 atoms): 20 to 21 s each on one H200.", "HSE06-D3(BJ) single point, with a search for lower electronic states, 3 runs (96 to 102 atoms): 12 to 27 s each on one H100.", "ωB97M-V single point, with a search for lower electronic states, 4 runs (96 to 102 atoms): 21 to 25 s each on one H100.", "r²SCAN+rVV10 force constants by finite differences in the DFT code, 4 runs (96 to 102 atoms): 379 to 1,507 s each on 16 vCPUs (AMD EPYC, AMD EPYC 9755, Intel Xeon, Intel Xeon 6975P-C).", "r²SCAN+rVV10 force constants by finite differences in the DFT code, 2 runs (6 atoms): 137 to 239 s each on 8 vCPUs (AMD EPYC, Intel Xeon).", "search for low forms with the learned potential PET-MAD and D3(BJ) (96 atoms): 831 s on 16 vCPUs (AMD EPYC).", "r²SCAN+rVV10 relaxation of a molecule in the DFT code, with the learned potential OrbMol-v2 choosing the steps, 3 runs (6 atoms): 25 to 32 s each on 16 vCPUs (AMD EPYC).", "HSE06-D3(BJ) single point of a molecule in the DFT code, with a search for lower electronic states, 2 runs (6 atoms): 12 to 18 s each on one H200.", "ωB97M-V single point of a molecule in the DFT code, with a search for lower electronic states, 2 runs (6 atoms): 17 to 22 s each on one H200."]}